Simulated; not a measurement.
{"formula": "EuCl3", "space_group": "P2_1/m", "property": "dielectric response", "method": {"name": "PBEsol+U (U = 8.8 eV on Eu) perturbation theory, at 0 K, in its magnetic order", "program": "dft", "known_error": "In our tests of PBEsol on magnetic insulators, nearly all with a U, the electronic permittivity was typically 17% above the measured one (17 crystals, whose mean errors ran from 5 to 40%), and the static one typically 15% off, mostly too high, and at worst by about 43% (19, many measured at room temperature)."}, "notes": ["The indices and the reflectance, at normal incidence, hold well below the gap and above the vibrations, and the polarisability is by Clausius and Mossotti's relation. A single permittivity is a mean over directions, and the single index and the reflectance follow from the mean electronic permittivity. The principal indices are listed lowest first, and the birefringence is their spread.", "Tensors have x along a and y in the plane of a and b, and a Born tensor is that of the atom at its site's listed position, with a row for each direction of the field. An element's sites are numbered in the structure's order.", "The listed frequencies are harmonic, at Γ and transverse, with each degenerate set given once. Stability away from Γ wasn't calculated.", "The remaining notes are on the crystal's structure and ground state.", "r²SCAN puts Eu's filled 4f levels too high, which narrows the gap of a compound of divalent Eu or closes it, and its volume can be 5% too small. It also binds trivalent Eu too weakly, by about 0.6 eV for each Eu atom beyond its usual error, in our test against measurement.", "Beside the open 4f shell of trivalent Ce, Eu or Yb, the gap in r²SCAN+rVV10 usually opens at the 4f levels, and was 4 to 8 times too narrow in our tests on five oxides.", "r²SCAN+rVV10 can choose the wrong magnetic order, or give one to a crystal that really has none."], "caution": "Some of these results are doubtful; see the notes after them.", "values": {"static_permittivity": 9.12, "electronic_permittivity": 4.12, "ionic_permittivity": 5.0, "refractive_index": 2.03, "principal_refractive_indices": [1.992, 2.004, 2.092], "birefringence": 0.1, "reflectance_below_the_gap": 0.116, "electronic_polarisability_Å3_per_formula_unit": 11.6, "static_permittivity_tensor": [[8.48, 0, 0.09], [0, 10.6, 0], [0.09, 0, 8.26]], "electronic_permittivity_tensor": [[4.02, 0, 0.01], [0, 4.38, 0], [0.01, 0, 3.97]], "born_charges_e": [{"site": "Eu", "mean": 3.81, "tensor": [[3.57, 0, -0.02], [0, 4.37, 0], [0.06, 0, 3.51]]}, {"site": "Cl1", "mean": -1.28, "tensor": [[-0.66, 0, 0.01], [0, -1.47, 0], [-0.03, 0, -1.72]]}, {"site": "Cl2", "mean": -1.27, "tensor": [[-1.48, 0, -0.46], [0, -1.44, 0], [-0.48, 0, -0.9]]}, {"site": "Cl3", "mean": -1.26, "tensor": [[-1.42, 0, 0.48], [0, -1.46, 0], [0.45, 0, -0.89]]}], "infrared_active_frequencies_cm-1": [125, 158, 158, 159, 170, 171, 203, 204, 262], "permittivity_that_each_adds": [0.0, 1.35, 1.29, 2.08, 0.0, 0.0, 0.13, 0.14, 0.0], "other_optical_frequencies_cm-1": [85, 98, 98, 182, 186, 187, 195, 197, 219, 220, 221, 227], "highest_polar_longitudinal_frequency_cm-1": 262}, "structure": {"cell": {"a": 7.279, "b": 4.193, "c": 7.412, "beta": 119.69}, "sites": [["Eu", "2e", 0.1658, 0.25, 0.3297], ["Cl", "2e", 0.1155, 0.25, 0.9136], ["Cl", "2e", 0.579, 0.25, 0.6988], ["Cl", "2e", 0.8055, 0.25, 0.3939]], "relaxed_in": "r²SCAN+rVV10", "starting_structure": "a calculated one from the Materials Project"}, "ground_state": {"method": "r²SCAN+rVV10", "program": "dft", "energy_above_hull_meV_per_atom": 31, "magnetic_order": "ferromagnetic"}, "notes_on_the_results": {"notes": ["In r²SCAN+rVV10 the gap is under 0.3 eV, so the crystal was relaxed again in PBEsol+U, with a U of 8.8 eV on Eu. These results are for that crystal, and the structure that is given is the one from which it began. The new cell is 3.1% smaller, and its gap on the k-mesh is 1.41 eV.", "The least direct gap is only 1.39 eV in PBEsol+U, whose gaps are usually too narrow, so the electronic permittivity and the figures that grow with it may be too large. In our tests r²SCAN's ε∞ was 7% above measurement in GaAs, but 29% in Cu₂O, whose band edge has d states.", "Of the 5.00 that the ions add to the mean permittivity, 2.08 comes from the vibration at 159 cm⁻¹ (kinetic energy 59% Cl and 41% Eu), 1.35 from that at 158 cm⁻¹ (63% Cl and 37% Eu) and 1.29 from that at 158 cm⁻¹ (64% Cl and 36% Eu). The polar vibrations' mean frequency, weighted by what each adds and taken over inverse squares, is 160 cm⁻¹.", "The lowest optical vibration's kinetic energy is 94% Eu, and the highest one's 100% Cl.", "With so narrow a gap the electronic permittivity can be far off.", "The structure's symmetry forbids piezoelectricity.", "The remaining notes are on the crystal's structure and ground state.", "Its Eu has a moment of about 6 μB, which marks it as trivalent, or nearly so. The real trivalent ion has no moment in its ground state, since its orbital moment, which is left out here, cancels its spin. r²SCAN+rVV10 also puts its one empty majority-spin 4f level at or just above the Fermi level, which closes any real gap or makes it far too narrow."]}, "run_times": {"this_property": ["PBEsol+U single point, 4 runs (8 atoms, spin-polarised): from 9 s (32 k-points, light settings) to 19 s (48 k-points) on 4 vCPUs (AMD EPYC), summing to 52 s.", "PBEsol+U search for the lowest filling of the orbitals, 2 runs (8 atoms, 12 k-points, spin-polarised, light settings): 8 s to 1.7 min each on 4 vCPUs (AMD EPYC).", "PBEsol+U relaxation (8 atoms, 48 k-points, spin-polarised, 7 steps): 41 s on 4 vCPUs (AMD EPYC).", "PBEsol+U relaxation (8 atoms, 180 k-points, spin-polarised, 2 steps): 14 s on 16 vCPUs (AMD EPYC).", "PBEsol+U single point with band energies (8 atoms, 180 k-points, bands at 115 k-points, spin-polarised): 9 s on 16 vCPUs (AMD EPYC).", "PBEsol+U single point with band energies (8 atoms, 180 k-points, bands at 28 k-points, spin-polarised): 28 s on 4 vCPUs (AMD EPYC).", "PBEsol+U DFPT Γ-point phonons, permittivity and Born charges with their ground state (8 atoms, 120 k-points, 480-point k-mesh for the field's response in a reduced basis, 800-point k-mesh for the sum of the electric susceptibility, spin-polarised): 7.8 min on 16 vCPUs (AMD EPYC).", "Together these used 2.4 vCPU-hours."]}}